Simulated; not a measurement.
{"material": "amorphous SiO₂/largely crystalline HfO₂ with an oxide layer of 75% Nb and 25% Te", "family": "dipole layers between amorphous silica and largely crystalline hafnia", "design": {"dopant": "Te", "codopant": "Nb", "share": 75}, "added_cations_1e14_per_cm2": {"Nb": 5.44, "Te": 1.81}, "method": "Learned potentials made this structure. NEP89 quenched the two films, and PET-MAD relaxed them, and then, with every mass set to 25 u, melted the middle of the stack at 5000 K, held it at 3200 K for 4.5 ps, cooled it to 1400 K in 9 ps and then to 100 K, and relaxed it. r²SCAN at 500 eV (PAW, Γ point, dipole correction) then relaxed it for up to 12 steps, towards 0.12 eV/Å. Atoms tagged 0 stayed where the potentials put them, and those tagged 2 moved as one body. The undoped stacks' and crystalline oxides' values were calculated beforehand in the DFT code, with the same PAW files. A threshold shift is the vacuum step of a blank, which is the same stack with a layer of HfO₂, less this stack's.", "check_against_measurements": "This method missed its check: for six elements, differences between mean shifts were 0.32 V off, where 0.25 was allowed and predicting no change gives 0.44. That supports a large change's direction, and not its size. The other quantities are unchecked. No measured shift was compared for Nb. No measured shift was compared for Te.", "limits": "There is no silicon channel, gate metal or fixed charge, and the layer was put at the interface by hand. The potentials have no explicit long-range electrostatics. PET-MAD's energies favour large dipoles more than r²SCAN's do, so it probably exaggerates differences between layers. The slab's free faces can set its gap. The melt's height is fixed by an assumed volume for each oxide, which the added thickness mostly repeats.", "note": "This is one small glass. Its step scatters from glass to glass by 0.6 to 1.2 V, depending on the layer, so only the mean of many is a prediction. A state's shares are as the DFT code divides it among the atoms, and another division would give other shares.", "zero_of_the_shifts": "The blank only adds HfO₂ to HfO₂, which should shift nothing, yet its vacuum step lies 0.26 ± 0.05 V from that of the stack with no layer, for an unknown cause. So the zero of these shifts is unsure by about that much, and those from the blank were mostly more negative than the measured ones.", "threshold_shift_of_all_cells_V": {"mean": -0.487, "standard_error": 0.064, "cells": 126, "mean_from_the_stack_with_no_layer": -0.21}, "r2SCAN": {"vacuum_step_hafnia_less_silica_eV": -1.477, "slab_gap_eV": 3.468, "highest_filled_state_shares": {"O": 0.95, "Si": 0.0, "Hf": 0.03, "Nb": 0.02, "Te": 0.0}, "lowest_empty_state_shares": {"O": 0.32, "Si": 0.01, "Hf": 0.01, "Nb": 0.57, "Te": 0.09}, "threshold_shift_V": -0.167, "largest_force_left_eV_per_angstrom": 0.045, "dopants": {"Nb": {"effective_coordination_number": 4.64, "oxygen_bond_angstrom": 1.927, "share_of_its_oxygens_on_Si": 0.21, "share_of_its_oxygens_on_Hf": 0.64}, "Te": {"effective_coordination_number": 2.94, "oxygen_bond_angstrom": 1.877, "share_of_its_oxygens_on_Si": 0.0, "share_of_its_oxygens_on_Hf": 0.5}}, "Si_O_Si_bridges": 46, "oxygens_on_one_Si": 5, "O_O_bonds": 0}, "structure_from_the_learned_potentials": {"cell_angstrom": [10.5, 10.5, 30.0], "elements": "O O O O O O Si Si Si O O O Si O Si Si Si Si O O O O O Si O O O Si O O Si O O O Si O O O Si O O Si O O O O O Si Si O Si O O O O O Si O O Si O Si O Si Si Si O O Si O O O O Hf Hf O Hf Hf O O Hf O O O Hf O O O O O O O Hf O Hf O O O O O Hf Hf O O O Hf Hf Hf O Hf O Hf O O O Hf O Hf O O O O O Hf O O O O O Hf O O Hf O Hf O O O Hf O O Hf Hf O O O Nb O O O O Te O O O O Nb O Nb Nb O O O O O O Nb O Nb Te O", "tags": "110011000000110100011000011101011011011011000001000010111000010101010111122221121222212121222121212221222112111121121212212111122212111111112212111111111111111111111111111", "positions_angstrom": [[0.071, 5.678, 12.448], [3.617, 5.325, 10.604], [2.245, 6.961, 6.002], [9.739, 0.756, 5.216], [0.815, 1.287, 11.096], [7.344, 10.046, 9.808], [4.377, 3.445, 6.784], [8.325, 4.834, 6.564], [2.793, 5.748, 6.931], [3.972, 4.904, 6.152], [1.731, 2.239, 8.854], [9.006, 8.667, 5.544], [6.055, 10.062, 13.339], [5.002, 9.1, 12.579], [6.05, 4.673, 8.792], [8.143, 0.311, 10.948], [5.438, 9.182, 6.62], [8.047, 7.608, 6.341], [8.058, 1.578, 6.987], [2.226, 3.356, 11.427], [4.008, 7.938, 10.424], [2.16, 9.079, 7.753], [0.265, 2.458, 6.792], [9.608, 6.411, 8.575], [4.755, 3.789, 8.344], [6.798, 3.865, 9.98], [3.513, 5.098, 13.168], [0.992, 10.182, 11.319], [3.973, 8.956, 5.945], [8.597, 4.304, 11.81], [6.451, 1.424, 6.864], [8.332, 1.857, 10.585], [5.316, 0.971, 13.613], [10.213, 9.863, 7.423], [9.908, 4.986, 11.16], [0.097, 3.816, 10.262], [1.187, 9.284, 5.346], [5.674, 6.152, 9.315], [5.507, 2.548, 13.207], [9.506, 5.06, 7.677], [9.426, 6.135, 10.131], [3.497, 4.248, 11.803], [5.422, 9.258, 8.263], [1.712, 4.614, 7.403], [3.032, 2.526, 6.67], [6.487, 8.022, 6.214], [5.645, 2.652, 6.152], [4.126, 6.528, 9.662], [9.346, 2.083, 6.126], [3.34, 6.514, 8.243], [2.411, 8.58, 6.217], [6.914, 4.845, 7.411], [6.971, 2.625, 12.54], [8.411, 7.38, 7.95], [0.742, 9.404, 9.899], [9.501, 10.098, 11.405], [1.242, 2.653, 10.378], [0.404, 7.352, 8.346], [8.251, 6.157, 5.627], [1.647, 2.975, 7.425], [6.047, 0.08, 6.061], [4.055, 9.325, 11.256], [5.942, 1.275, 8.397], [7.616, 3.194, 11.194], [10.173, 9.781, 5.802], [5.867, 10.418, 9.246], [8.738, 3.546, 5.643], [4.841, 0.019, 10.46], [0.667, 8.96, 8.367], [5.367, 3.495, 14.47], [2.61, 9.906, 11.536], [1.237, 9.134, 16.228], [4.882, 4.479, 16.9], [1.961, 4.412, 23.252], [8.958, 4.406, 23.258], [0.209, 0.271, 22.96], [0.214, 6.996, 24.353], [8.713, 5.418, 19.552], [5.438, 8.949, 21.019], [7.212, 5.521, 22.973], [7.336, 8.236, 20.665], [7.212, 0.272, 22.967], [5.463, 5.852, 24.784], [0.193, 2.992, 22.769], [3.71, 1.743, 24.353], [4.094, 6.57, 19.392], [1.959, 0.603, 24.77], [0.314, 6.835, 15.453], [5.458, 3.04, 24.738], [1.9, 9.534, 20.999], [1.969, 8.296, 24.716], [3.728, 8.245, 22.765], [0.205, 1.744, 24.352], [1.382, 6.527, 17.773], [3.719, 6.998, 24.352], [2.782, 3.664, 15.478], [8.965, 8.293, 24.73], [6.297, 0.923, 17.92], [1.965, 5.856, 24.776], [1.952, 3.042, 24.719], [5.464, 9.658, 23.248], [0.157, 8.245, 20.681], [8.961, 0.598, 24.778], [3.713, 0.272, 22.958], [5.469, 8.294, 24.728], [6.921, 2.863, 20.723], [6.895, 7.661, 15.798], [5.464, 4.407, 23.261], [8.077, 6.122, 14.958], [3.803, 2.704, 20.66], [0.029, 1.55, 19.393], [1.466, 5.107, 16.159], [5.455, 0.597, 24.776], [8.016, 1.356, 19.943], [2.079, 4.212, 21.071], [7.208, 1.744, 24.36], [9.298, 6.591, 18.066], [8.96, 9.657, 23.251], [1.851, 3.964, 17.798], [8.967, 5.85, 24.782], [3.718, 2.993, 22.772], [0.274, 9.087, 18.787], [3.716, 5.52, 22.968], [3.58, 8.258, 20.492], [5.41, 1.597, 20.768], [5.41, 4.178, 21.175], [8.814, 8.476, 16.404], [8.951, 3.041, 24.736], [7.206, 2.991, 22.775], [1.962, 9.662, 23.245], [9.007, 9.418, 21.173], [0.21, 5.518, 22.967], [2.18, 5.401, 19.318], [7.444, 10.458, 12.435], [1.694, 0.468, 19.266], [8.858, 3.903, 21.098], [9.854, 0.254, 14.945], [1.82, 7.025, 20.545], [3.509, 2.953, 17.205], [1.332, 1.149, 17.164], [0.208, 8.243, 22.767], [7.216, 6.998, 24.36], [0.328, 3.028, 20.654], [7.218, 8.242, 22.77], [3.449, 9.466, 18.842], [10.43, 4.383, 14.994], [5.565, 5.413, 18.634], [3.005, 6.219, 15.622], [3.977, 0.983, 16.35], [0.141, 4.704, 19.516], [6.819, 6.452, 19.915], [8.118, 0.41, 18.368], [7.491, 9.23, 18.919], [3.952, 4.051, 19.083], [9.138, 6.909, 20.804], [3.436, 1.54, 18.806], [9.729, 5.917, 14.228], [0.656, 9.762, 12.922], [4.367, 5.176, 14.901], [10.401, 7.887, 17.206], [5.558, 6.574, 14.737], [6.311, 6.522, 17.402], [5.427, 8.982, 16.712], [6.903, 9.304, 14.482], [4.616, 3.083, 11.958], [9.238, 7.941, 13.478], [4.714, 10.379, 17.598], [7.07, 4.119, 19.002], [9.297, 9.69, 13.403], [1.262, 0.336, 15.485], [2.005, 1.702, 20.871]]}, "structure_after_r2SCAN": {"cell_angstrom": [10.5, 10.5, 30.0], "elements": "O O O O O O Si Si Si O O O Si O Si Si Si Si O O O O O Si O O O Si O O Si O O O Si O O O Si O O Si O O O O O Si Si O Si O O O O O Si O O Si O Si O Si Si Si O O Si O O O O Hf Hf O Hf Hf O O Hf O O O Hf O O O O O O O Hf O Hf O O O O O Hf Hf O O O Hf Hf Hf O Hf O Hf O O O Hf O Hf O O O O O Hf O O O O O Hf O O Hf O Hf O O O Hf O O Hf Hf O O O Nb O O O O Te O O O O Nb O Nb Nb O O O O O O Nb O Nb Te O", "tags": "110011000000110100011000011101011011011011000001000010111000010101010111122221121222212121222121212221222112111121121212212111122212111111112212111111111111111111111111111", "positions_angstrom": [[0.033, 5.597, 12.476], [3.636, 5.306, 10.615], [2.245, 6.961, 6.002], [9.739, 0.756, 5.216], [0.75, 1.248, 11.095], [7.226, 10.057, 9.902], [4.377, 3.445, 6.784], [8.325, 4.834, 6.564], [2.793, 5.748, 6.931], [3.972, 4.904, 6.152], [1.731, 2.239, 8.854], [9.006, 8.667, 5.544], [5.943, 10.016, 13.374], [4.925, 9.104, 12.524], [6.05, 4.673, 8.792], [8.04, 0.311, 11.031], [5.438, 9.182, 6.62], [8.047, 7.608, 6.341], [8.058, 1.578, 6.987], [2.13, 3.368, 11.362], [3.944, 7.931, 10.407], [2.16, 9.079, 7.753], [0.265, 2.458, 6.792], [9.608, 6.411, 8.575], [4.755, 3.789, 8.344], [6.757, 3.876, 10.016], [3.306, 5.013, 13.164], [0.898, 10.139, 11.328], [3.973, 8.956, 5.945], [8.506, 4.362, 11.867], [6.451, 1.424, 6.864], [8.213, 1.868, 10.73], [5.249, 0.947, 13.64], [10.213, 9.863, 7.423], [9.861, 4.951, 11.172], [-0.044, 3.724, 10.275], [1.187, 9.284, 5.346], [5.666, 6.154, 9.314], [5.366, 2.536, 13.26], [9.506, 5.06, 7.677], [9.427, 6.108, 10.128], [3.41, 4.212, 11.78], [5.422, 9.258, 8.263], [1.712, 4.614, 7.403], [3.032, 2.526, 6.67], [6.487, 8.022, 6.214], [5.645, 2.652, 6.152], [4.118, 6.515, 9.664], [9.346, 2.083, 6.126], [3.34, 6.514, 8.243], [2.411, 8.58, 6.217], [6.914, 4.845, 7.411], [6.852, 2.732, 12.656], [8.411, 7.38, 7.95], [0.679, 9.386, 9.898], [9.407, 10.079, 11.402], [1.157, 2.609, 10.358], [0.404, 7.352, 8.346], [8.251, 6.157, 5.627], [1.647, 2.975, 7.425], [6.047, 0.08, 6.061], [3.957, 9.324, 11.226], [5.942, 1.275, 8.397], [7.511, 3.232, 11.284], [10.173, 9.781, 5.802], [5.79, 10.433, 9.254], [8.738, 3.546, 5.643], [4.688, 0.034, 10.401], [0.667, 8.96, 8.367], [5.089, 3.431, 14.539], [2.514, 9.867, 11.57], [0.962, 8.788, 16.268], [4.485, 4.374, 16.947], [1.536, 4.207, 23.308], [8.533, 4.201, 23.314], [-0.216, 0.066, 23.017], [-0.211, 6.791, 24.41], [8.325, 5.223, 19.561], [5.028, 8.743, 21.078], [6.787, 5.316, 23.03], [6.932, 8.048, 20.725], [6.787, 0.067, 23.024], [5.038, 5.647, 24.841], [-0.232, 2.787, 22.826], [3.285, 1.538, 24.409], [3.696, 6.419, 19.413], [1.534, 0.398, 24.827], [-0.113, 6.591, 15.466], [5.033, 2.835, 24.794], [1.49, 9.341, 21.047], [1.544, 8.091, 24.773], [3.303, 8.04, 22.821], [-0.22, 1.539, 24.409], [0.981, 6.268, 17.785], [3.294, 6.793, 24.409], [2.438, 3.461, 15.498], [8.54, 8.088, 24.787], [5.966, 0.818, 18.048], [1.54, 5.651, 24.833], [1.528, 2.837, 24.776], [5.04, 9.452, 23.305], [-0.242, 8.061, 20.732], [8.536, 0.393, 24.834], [3.289, 0.067, 23.015], [5.044, 8.089, 24.784], [6.509, 2.697, 20.778], [6.571, 7.526, 15.824], [5.039, 4.202, 23.317], [7.726, 6.07, 14.842], [3.389, 2.536, 20.707], [-0.366, 1.325, 19.424], [1.049, 4.852, 16.147], [5.031, 0.392, 24.832], [7.646, 1.169, 20.083], [1.653, 4.013, 21.116], [6.783, 1.539, 24.416], [8.907, 6.295, 18.021], [8.535, 9.452, 23.307], [1.47, 3.732, 17.808], [8.542, 5.645, 24.838], [3.293, 2.788, 22.828], [-0.134, 8.836, 18.822], [3.291, 5.315, 23.024], [3.174, 8.07, 20.533], [4.996, 1.433, 20.826], [4.993, 4.0, 21.237], [8.471, 8.297, 16.477], [8.527, 2.836, 24.792], [6.781, 2.786, 22.831], [1.538, 9.456, 23.301], [8.599, 9.223, 21.231], [-0.214, 5.313, 23.024], [1.761, 5.188, 19.345], [7.373, 10.406, 12.523], [1.332, 0.275, 19.313], [8.442, 3.727, 21.152], [9.681, -0.002, 14.986], [1.404, 6.829, 20.553], [3.168, 2.801, 17.24], [0.976, 0.812, 17.222], [-0.217, 8.038, 22.824], [6.792, 6.792, 24.416], [-0.102, 2.807, 20.702], [6.793, 8.037, 22.826], [3.093, 9.307, 18.909], [10.024, 4.17, 14.921], [5.178, 5.286, 18.673], [2.547, 6.016, 15.609], [3.668, 0.83, 16.42], [-0.264, 4.457, 19.54], [6.421, 6.269, 19.972], [7.761, 0.255, 18.492], [7.094, 9.081, 18.996], [3.559, 3.901, 19.13], [8.75, 6.72, 20.796], [3.056, 1.386, 18.856], [9.387, 5.728, 14.14], [0.535, 9.622, 12.899], [4.005, 5.07, 14.949], [10.033, 7.644, 17.237], [5.146, 6.506, 14.836], [5.966, 6.384, 17.45], [5.14, 8.894, 16.79], [6.664, 9.172, 14.526], [4.505, 3.028, 11.972], [9.047, 7.785, 13.381], [4.393, 10.25, 17.698], [6.654, 3.944, 19.047], [9.187, 9.53, 13.378], [1.059, -0.008, 15.563], [1.598, 1.51, 20.914]]}, "run_times": ["melt and quench of 2 cells with the learned potential PET-MAD, 64 runs (171 atoms): 3,088 to 7,959 s each on 4 vCPUs (AMD EPYC, Intel Xeon).", "r²SCAN relaxation, 128 runs (171 atoms): 127 to 1,144 s each on 16 vCPUs (AMD EPYC, Intel Xeon).", "HSE06 single point, 4 runs (171 atoms): 452 to 833 s each on 16 vCPUs (AMD EPYC, Intel Xeon)."]}